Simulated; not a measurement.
{"series": "Knocking Al, kicked with any ligands of its own, off a rearranged form of amorphous Al₂O₃ with OH, along the normal, after a modification (OH replaced by Cl)", "what_changes": "the coverage, and with it the site", "about": "These values are gathered from the members' own records, and the series may have further members that aren't given here. A pair of members is compared in the methods that have both. The methods disagree on it if two put it in opposite orders, each by more than any stated margin, and it's otherwise too close to tell if one is within that margin. Signs are counted likewise. A percentage is null where the mean size is within the margin. Agreement between methods doesn't show that they're right.", "quantities": [{"quantity": "the least kick that takes it off, in eV", "methods_and_checks": ["Molecular dynamics in r²SCAN in VASP, on few k-points, with each threshold found to within 3%. Where surfaces are compared, each has one site, chosen for its few bonds to the host, and beside a foreign atom if any is. It needn't be the easiest site. A group's atoms all get the same velocity, and the threshold for a recoil of just one of them could be quite different. A sample was searched again in other functionals. Three thresholds in r²SCAN were checked against electron-beam damage. A threshold's largest part is the energy to free an atom, which was checked by 24 elements' cohesive energies, without zero-point or spin–orbit terms. In r²SCAN those are a mean of 0.36 eV (6%) off, and the differences between elements 0.51 eV (25%), of which 94% have the right sign. The three thresholds meet the marks that were set beforehand, and those differences miss theirs, of 20%. Neither check has a surface of this sort, so it's unchecked."], "members": [{"member": "none: Al(OH) from atom 80, with 3 bonds to O", "note": "Al(OH)₂ leaves. Its own record lists doubts.", "r²SCAN": 16.7}, {"member": "1 in the cell, or 0.9 per nm²: AlCl from atom 84, with 3 bonds to O", "note": "Al leaves. A weaker kick tears the group apart, so this doesn't show how strongly its leading atom is held. Its own record lists doubts.", "r²SCAN": 29.6}, {"member": "6 in the cell, or 5.4 per nm²: AlCl₂ from atom 88, with 2 bonds to O", "note": "Its own record lists doubts.", "r²SCAN": 23.1}]}, {"quantity": "the frozen removal energy, in eV", "methods_and_checks": ["In VASP, on few k-points. The energy to take the kicked atoms far away with every atom frozen, theirs and the slab's, as single points on the r²SCAN structure. The slab and the free atoms are each neutral, and each the lowest that a few starting spins led to. The other methods start from r²SCAN's electronic states, and only rVV10 has long-range dispersion. Nothing relaxes, so it's more than a desorption energy. It can't be measured."], "members": [{"member": "none: Al(OH) from atom 80, with 3 bonds to O", "note": "Its own record lists doubts.", "r²SCAN": 12.03, "r²SCAN+rVV10": 12.23, "PBEsol": 11.48, "RPBE": 10.05, "HSE06": 12.07}, {"member": "1 in the cell, or 0.9 per nm²: AlCl from atom 84, with 3 bonds to O", "note": "Its own record lists doubts.", "r²SCAN": 11.58, "r²SCAN+rVV10": 11.85, "PBEsol": 11.12, "RPBE": 9.74, "HSE06": 11.53}, {"member": "6 in the cell, or 5.4 per nm²: AlCl₂ from atom 88, with 2 bonds to O", "note": "Its own record lists doubts.", "r²SCAN": 8.02, "r²SCAN+rVV10": 8.38, "PBEsol": 7.67, "RPBE": 6.51, "HSE06": 7.95}], "agreement": {"margin": 0.1, "all methods": {"on_each_member's_sign": {"agree": 3, "disagree": 0}, "on_each_pair's_order": {"agree": 3, "disagree": 0}}, "r²SCAN+rVV10 against r²SCAN": {"on_each_member's_sign": {"agree": 3, "disagree": 0}, "on_each_pair's_order": {"agree": 3, "disagree": 0}, "mean_difference": 0.277, "mean_absolute_difference_as_percent_of_the_mean_size": 2.6, "mean_absolute_difference_in_changes_between_members_as_percent_of_their_mean_size": 4.0}, "PBEsol against r²SCAN": {"on_each_member's_sign": {"agree": 3, "disagree": 0}, "on_each_pair's_order": {"agree": 3, "disagree": 0}, "mean_difference": -0.453, "mean_absolute_difference_as_percent_of_the_mean_size": 4.3, "mean_absolute_difference_in_changes_between_members_as_percent_of_their_mean_size": 5.0}, "RPBE against r²SCAN": {"on_each_member's_sign": {"agree": 3, "disagree": 0}, "on_each_pair's_order": {"agree": 3, "disagree": 0}, "mean_difference": -1.78, "mean_absolute_difference_as_percent_of_the_mean_size": 16.9, "mean_absolute_difference_in_changes_between_members_as_percent_of_their_mean_size": 11.7}, "HSE06 against r²SCAN": {"on_each_member's_sign": {"agree": 3, "disagree": 0}, "on_each_pair's_order": {"agree": 3, "disagree": 0}, "mean_difference": -0.0267, "mean_absolute_difference_as_percent_of_the_mean_size": 0.5, "mean_absolute_difference_in_changes_between_members_as_percent_of_their_mean_size": 2.7}}}]}